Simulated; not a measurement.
{"formula": "Pb2(SO4)F2", "space_group": "C2/c", "property": "point defect", "of": {"defect": "Dy on Pb's site"}, "method": {"name": "r²SCAN supercell at one k-point, searched from several starting structures in PBEsol, corrected for its size, and set against HSE06's band edges, with the 4f electrons of Dy held in the core, as many as Dy³⁺ has", "program": "VASP 6.6.1, with our DFT code for the band edges and the permittivity, and pydefect 0.10.1 for the correction", "known_error": "This sort of defect wasn't checked systematically, but donors' levels deeper than 0.1 eV were 0.4 eV from measured ones on average, and anion vacancies' 0.6 eV; any level at which the 4f shell of Dy gains or loses an electron is missing, and so is any charge that needs one; formation energies were 0.5 eV off for Schottky and Frenkel pairs, nearly all in halides, and a like calculation of neutral oxygen vacancies was 0.8 eV off."}, "notes": ["Charges from +1 to −1 were calculated, in a supercell of 54 atoms whose images lie 9.6 Å apart. There, at one mean-value k-point, away from Γ, VASP relaxed twelve defect structures with PBEsol, and then, with r²SCAN, the best at each charge that the defect held. A relaxation stops, often at its first step in the second functional, once it is predicted to gain under 4 meV more in the first or 8 meV in the second, and that gain is counted. One that runs out of steps may have up to 50 meV left. The size correction (after Kumagai and Oba) uses a static permittivity of 20 to 40 by axis.", "This Dy has its usual valence at a charge of +1, so at −1 the last electrons may be trapped on the host's atoms beside it. Only the nearest neighbours are listed, so longer bonds may be left out. In such a compound of Pb, HSE06's gap may be too wide as well as too narrow, and the levels' depths err with it. The edges' error also passes into the formation energies of charged states, and of those with a shallow or localised carrier.", "The remaining notes are on the crystal's structure and ground state.", "The gap in r²SCAN is typically 20 to 30% too narrow, by our tests.", "With spin–orbit coupling a gap in r²SCAN is usually too narrow, so it needn't be nearer the real one than the gap without."], "caution": "Some of these results are doubtful; see the notes after them.", "structure": {"cell": {"a": 14.317, "b": 4.434, "c": 8.643, "beta": 107.91}, "sites": [["Pb", "8f", 0.155, -0.0118, 0.0765], ["S", "4e", 0, 0.5463, 0.25], ["O", "8f", -0.0054, 0.2562, 0.6077], ["O", "8f", 0.0899, 0.3609, 0.2874], ["F", "8f", 0.2471, 0.4677, 0.1209]], "relaxed_in": "r²SCAN", "starting_structure": "a measured one from the Crystallography Open Database"}, "values": {"host_band_gap_eV": 5.05, "stable_charges": [1, -1], "transition_levels": [{"charges": "+1/-1", "above_valence_band_eV": 4.04, "below_conduction_band_eV": 1.02}], "formation_energy_with_fermi_level_at_valence_band_top_eV": {"+1": -1.67, "0": 2.57, "-1": 6.4}, "formation_energy_with_fermi_level_in_mid_gap_eV": 0.85, "growth_for_these_energies": {"favours_the_defect": "most", "chemical_potentials_from_elements_at_0_K_eV": {"Dy": -7.66, "Pb": -0.63}, "in_equilibrium_with": ["solid PbSO₄", "solid PbS from the Materials Project", "solid Pb₄Dy₃F₁₇ (structure by analogy)", "solid Pb₂O(SO₄) from the Materials Project"]}, "capture_of_a_carrier": {"charge_before": -1, "captures": "hole", "zero_phonon_line_eV": 3.83, "relaxation_energy_eV": 1.11, "mean_phonon_energy_meV": 32, "huang_rhys_factor": 35.1, "classical_barrier_to_nonradiative_capture_eV": 1.66, "emission_peak_if_radiative_eV": 2.72, "emission_width_at_300_K_eV": 0.6}}, "ground_state": {"method": "r²SCAN", "program": "our DFT code", "energy_above_hull_meV_per_atom": 0, "magnetic_order": "none"}, "notes_on_the_results": {"notes": ["Aligned by the mean electrostatic potential, HSE06's valence-band top lies 0.54 eV below r²SCAN's, and its conduction-band bottom 0.25 eV above r²SCAN's, whose gap is 4.26 eV with the supercell's settings. These values leave out spin–orbit coupling, which narrows the ground state's gap by 0.52 eV. Unless it is said below, a deep level stays put while those edges move, so its depth changes by that edge's shift.", "The level (+1/−1) takes more than one electron at once (negative U), and there the charge 0 lies 0.21 eV higher.", "At a charge of +1, it has 4 F at 2.24 Å and 4 O at 2.33 to 2.83 Å, where Pb had 4 F at 2.47 to 2.63 Å and 4 O at 2.54 to 2.84 Å. At a charge of −1, it has 4 F at 2.08 to 2.26 Å and 3 O at 2.30 to 2.37 Å, where Pb had 4 F at 2.47 to 2.63 Å and 4 O at 2.54 to 2.84 Å (of which 1 O is now 3.24 Å away), and lies 0.5 Å off the site, and one F atom has moved 1.0 Å towards the defect's site.", "At a charge of −1 the defect can capture a hole from the valence-band top, which frees 3.83 eV. The atoms then move, by 8.0 amu^½ Å in mass-weighted distance, and give 1.11 eV to phonons, so the emission peaks at 2.72 eV. Of that relaxation, 0.43 eV is the correction for the cell's size, mostly for the ions' polarisation beyond it. The motion and its forces are only those within the cell. By the forces that set off that motion, the phonons' mean energy is 32 meV, and so the Huang–Rhys factor is 35. That makes the band 0.44 eV wide at half its height in the cold, and 0.60 eV at 300 K. The two states' parabolas cross 1.7 eV up, which is the classical barrier to capture without light. Any error in HSE06's gap passes into these energies. This capture is at the level (0/−1), 3.83 eV above the valence-band top and 1.22 eV below the conduction-band bottom. That isn't among the levels above, since the state at a charge of 0 misses being stable by 0.21 eV where it comes nearest. In that state, with one unpaired electron and 64% of the atoms' spin on two Pb, it has 4 F at 2.16 to 2.25 Å and 3 O at 2.30 to 2.42 Å, where Pb had 4 F at 2.47 to 2.63 Å and 4 O at 2.54 to 2.84 Å (of which 1 O is now 3.15 Å away), and lies 0.3 Å off the site, and one F atom has moved 0.8 Å towards the defect's site. Stiff modes rule the phonons' mean energy, so the Huang–Rhys factor is a lower bound. This isn't the light of a transition within Dy's own d or f shells, which wasn't calculated. The hole is taken from its band's edge, though by this method it first traps itself in this crystal, by 0.35 eV, which would lower the zero-phonon line by as much. In our tests in GaN, this method's emission peaks were 0.15 to 0.9 eV too low.", "At a charge of −1 at least one starting structure didn't settle, or rearranged the whole cell, and is left out. The 4f electrons of Dy are held in the core, so any band edge, level or trapping that they would bring is left out.", "F₂ and O₂ are taken as no richer than at 1000 K and 1 bar, and all else is at 0 K. With the Fermi level less than 1.67 eV above the valence-band top its energy is below zero, so it would form until it had pushed the Fermi level back."]}, "run_times": {"this_property": ["Our DFT code, r²SCAN single point (18 atoms, 36 k-points): 10 s on 4 vCPUs (AMD EPYC).", "Our DFT code, r²SCAN single point (18 atoms, 144 k-points): 8 s on 16 vCPUs (AMD EPYC).", "Our DFT code, HSE06 single point with band energies (18 atoms, 30 k-points, bands at 3 k-points): 94 s on 16 vCPUs (AMD EPYC).", "Our DFT code, r²SCAN single point with band energies (18 atoms, 80 k-points, bands at 4 k-points): 16 s on 4 vCPUs (AMD EPYC).", "Our DFT code, r²SCAN DFPT Γ-point phonons, permittivity and Born charges with their ground state (18 atoms, 36 k-points, further k-points of its own for the field's response): 27 s on 16 vCPUs (AMD EPYC).", "pydefect, finite-size charge corrections, 12 runs: 2 s each on 4 vCPUs (AMD EPYC), summing to 24 s.", "Its runs, timed or not, include those on the perfect crystal, and any on an element, but not those behind its hull of competing phases."]}}